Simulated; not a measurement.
{"formula": "Pb3(SeO3)2Cl2", "space_group": "C2/c", "property": "band gap under pressure", "method": {"name": "r²SCAN, from cells of slightly less and more volume with the shape and atoms relaxed, at 0 K", "program": "dft", "known_error": "In our tests of r²SCAN on nine mostly stiff crystals without moments, the gap's dE/d ln V was on average 1.0 eV from the measured one and its dE/dP 7 meV per GPa, though a soft crystal's error per GPa can be many times that."}, "notes": ["The slopes leave out spin–orbit coupling, which can change them.", "The remaining notes are on the crystal's structure and ground state.", "The gap in r²SCAN is typically 20 to 30% too narrow, by our tests.", "With spin–orbit coupling a gap in r²SCAN is usually too narrow, so it needn't be nearer the real one than the gap without."], "values": {"gap_slope_with_pressure_meV_per_GPa": -98.0, "gap_slope_with_log_volume_eV": 2.67, "least_direct_gap_slope_with_log_volume_eV": 2.67, "hydrostatic_bulk_modulus_GPa": 27.3}, "structure": {"cell": {"a": 13.457, "b": 5.619, "c": 13.134, "beta": 94.58}, "sites": [["Pb", "4e", 0, 0.0568, 0.25], ["Pb", "8f", 0.208, 0.4878, 0.8579], ["Se", "8f", 0.1045, 0.4986, 0.1162], ["Cl", "8f", 0.1493, 0.0176, 0.9361], ["O", "8f", 0.0154, 0.444, 0.3661], ["O", "8f", 0.1382, 0.2675, 0.6957], ["O", "8f", 0.1576, 0.2741, 0.1946]], "relaxed_in": "r²SCAN", "starting_structure": "a measured one from the Crystallography Open Database"}, "ground_state": {"method": "r²SCAN", "program": "dft", "energy_above_hull_meV_per_atom": 0, "band_gap_eV": 3.47, "band_gap_with_spin_orbit_eV": 3.11, "magnetic_order": "none"}, "notes_on_the_results": {"notes": ["With 2% less and more volume (steps of 0.02 in ln V), and the shape and atoms relaxed, the pressure changes by +0.62 and −0.47 GPa, which is a bulk modulus of 27.3 GPa. Each 1% of volume changes a by 0.14%, b by 0.26% and c by 0.63%, and the angles too.", "The r²SCAN gap changes by −51 meV when squeezed and by +56 meV when stretched, so dE/d ln V is 2.67 eV and dE/dP is −98.0 meV per GPa.", "The gap stays direct, so the least direct gap has nearly the same slope."]}, "run_times": {"this_property": ["r²SCAN relaxation in a fixed cell, 9 runs (26 atoms, 80 k-points): from 24 s (3 steps) to 62 s (7 steps) on 16 vCPUs (AMD EPYC), summing to 6.6 min.", "r²SCAN single point with band energies, 3 runs (26 atoms, 24 k-points): from 7 s (bands at 26 k-points) to 15 s (bands at 32 k-points) on 16 vCPUs (AMD EPYC), summing to 33 s.", "Together these used 1.9 vCPU-hours."]}}